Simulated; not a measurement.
{"formula": "Ba2MgH6", "space_group": "P-3m1", "property": "surface energy and band edges", "of": {"face": "(0 0 0 1)", "termination": "Ba, with 3 H at 0.19 Å beneath it as cut"}, "method": {"name": "r²SCAN on a slab, with HSE06 for the band edges that are marked so", "program": "dft", "known_error": "In our tests on ten faces, ionisation energies were on average 0.4 eV off in HSE06 and 0.8 in r²SCAN, and up to 1.1 and 1.7 too low (MgO), and seven faces' affinities 0.3 and 0.4 eV off on average, and up to 0.9 and 1.2; the surface energy is untested."}, "notes": ["The cut breaks 21.4 Ba–H (2.80 Å) bonds per nm², for the two new faces together.", "The slab is bare and stoichiometric. A learned potential (PET-OMat) chose its cut and starting positions, from which r²SCAN relaxed it, with its middle held. A reconstruction may have been missed.", "The remaining notes are on the crystal's structure and ground state.", "The gap in r²SCAN is typically 20 to 30% too narrow, by our tests."], "values": {"surface_energy_J_per_m2": 0.38, "ionisation_energy_eV": 3.77, "electron_affinity_eV": 0.35, "ionisation_energy_hse06_eV": 4.11, "electron_affinity_hse06_eV": 0.23, "tensile_surface_stress_averaged_over_directions_N_per_m": 0.3, "outer_atoms_move_out_from_slab_middle_A": {"Ba": -0.12}}, "structure": {"cell": {"a": 5.694, "c": 4.519}, "sites": [["Ba", "2d", "1/3", "2/3", 0.2672], ["Mg", "1a", 0, 0, 0], ["H", "6i", 0.171, 0.829, 0.7751]], "relaxed_in": "r²SCAN", "starting_structure": "a calculated one from the Materials Project", "slab": {"atoms": 45, "thickness_A": 22.6, "surface_cell": {"a": 5.69, "b": 5.69, "gamma": 120.0}}}, "ground_state": {"method": "r²SCAN", "program": "dft", "energy_above_hull_meV_per_atom": 0, "magnetic_order": "none"}, "run_times": {"this_property": ["The learned potential PET-OMat, first guess at the structure, which DFT may not use (9 atoms): 12 s on 4 vCPUs (AMD EPYC).", "The learned potential PET-OMat, screening and relaxations of candidate slabs, 3 runs (at most 128 atoms): from 32 s (1 face) to 5.7 min (12 faces) on 16 vCPUs (AMD EPYC), summing to 6.9 min.", "r²SCAN relaxation in a fixed cell (27 atoms, 9 k-points, cell with vacuum, 4 steps): 11 s on 4 vCPUs (Intel Xeon).", "r²SCAN relaxation in a fixed cell, 5 runs (cell with vacuum): from 9 s (45 atoms, 9 k-points, 3 steps) to 27 s (54 atoms, 9 k-points, 4 steps) on 16 vCPUs (Intel Xeon), summing to 68 s.", "r²SCAN single point, 9 runs: from 4 s (9 atoms, 96 k-points) to 16 s (45 atoms, 16 k-points, cell with vacuum) on 4 vCPUs (Intel Xeon), summing to 86 s.", "r²SCAN single point, 3 runs (cell with vacuum): from 9 s (36 atoms, 16 k-points) to 18 s (54 atoms, 16 k-points) on 16 vCPUs, summing to 40 s.", "r²SCAN single point with band energies, 3 runs (cell with vacuum): from 14 s (45 atoms, 16 k-points, bands at 12 k-points) to 68 s (54 atoms, 16 k-points, bands at 26 k-points) on 16 vCPUs (Intel Xeon), summing to 2.0 min.", "r²SCAN single point with band energies, 2 runs (9 atoms, bands at 1 k-point): 4 s (48 k-points) and 4 s (80 k-points) on 4 vCPUs (Intel Xeon).", "HSE06 single point with band energies (9 atoms, 48 k-points, bands at 3 k-points): 8 s on 16 vCPUs (AMD EPYC).", "HSE06 single point, 3 runs (9 k-points, cell with vacuum): from 16 s (27 atoms) to 45 s (36 atoms) on 16 vCPUs (Intel Xeon), summing to 84 s.", "Together these used 3.4 vCPU-hours.", "These runs were for 3 cuts of its faces together."]}}